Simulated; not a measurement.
{"formula": "Sr4Mg3Zn2", "space_group": "C2/m", "property": "electric field gradients and quadrupole couplings", "method": {"name": "r²SCAN", "program": "dft", "known_error": "In our tests on 74 crystals, 83 quadrupole couplings of various elements lay typically 10% from the measured ones, and within 25% four times in five, though small ones can be far off."}, "notes": ["The gradients are for atoms at rest. Vzz is the tensor's principal value of largest size. A coupling is the size of eQVzz/h, for the isotope's tabulated quadrupole moment Q (Stone, IAEA, INDC(NDS)-0833, 2021). A site's number counts its element's sites in the structure's order."], "caution": "Some of these results are doubtful; see the notes after them.", "values": {"sites": {"Sr1": {"Vzz_1e21_V_per_m2": 4.23, "asymmetry": 0.3, "isotope": "87Sr", "quadrupole_coupling_size_MHz": 31.2, "highest_NQR_line_MHz": 5.16}, "Sr2": {"Vzz_1e21_V_per_m2": 2.59, "asymmetry": 0.02, "isotope": "87Sr", "quadrupole_coupling_size_MHz": 19.1, "highest_NQR_line_MHz": 3.19}, "Mg1": {"Vzz_1e21_V_per_m2": 0.79, "asymmetry": 0.25, "isotope": "25Mg", "quadrupole_coupling_size_MHz": 3.79, "highest_NQR_line_MHz": 1.12}, "Mg2": {"Vzz_1e21_V_per_m2": 0.44, "asymmetry": 0.38, "isotope": "25Mg", "quadrupole_coupling_size_MHz": 2.11, "highest_NQR_line_MHz": 0.616}, "Zn": {"Vzz_1e21_V_per_m2": 1.2, "asymmetry": 0.69, "Vzz_axis": "at 79° to its shortest bond (to Mg)", "isotope": "67Zn", "quadrupole_coupling_size_MHz": 3.53, "highest_NQR_line_MHz": 0.984}}}, "structure": {"cell": {"a": 17.701, "b": 4.459, "c": 8.001, "beta": 107.97}, "sites": [["Sr", "4i", 0.2338, 0, 0.1961], ["Sr", "4i", 0.4218, 0, 0.6379], ["Mg", "2a", 0, 0, 0], ["Mg", "4i", 0.0921, 0, 0.7277], ["Zn", "4i", 0.3991, 0, 0.0448]], "relaxed_in": "r²SCAN", "starting_structure": "a calculated one from the Alexandria database"}, "ground_state": {"method": "r²SCAN", "program": "dft", "energy_above_hull_meV_per_atom": 50, "magnetic_order": "none"}, "notes_on_the_results": {"notes": ["At Zn, a coarser mesh of k-points changes the gradient by 7%.", "At Sr1, Sr2, Mg1 and Mg2, a coarser mesh of k-points may change the gradient by up to a quarter, or by 0.04 × 10²¹ V/m² where it is small."]}, "run_times": {"this_property": ["r²SCAN single point with electric field gradients, 2 runs (9 atoms): 15 s (648 k-points) and 31 s (1,440 k-points) on 16 vCPUs (AMD EPYC)."]}}